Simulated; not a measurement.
{"material": "amorphous SiO₂/largely crystalline HfO₂ with an oxide layer of 75% Po and 25% Ra", "family": "dipole layers between amorphous silica and largely crystalline hafnia", "design": {"dopant": "Ra", "codopant": "Po", "share": 75}, "added_cations_1e14_per_cm2": {"Po": 5.44, "Ra": 1.81}, "method": "Learned potentials made this structure. NEP89 quenched the two films, and PET-MAD relaxed them, and then, with every mass set to 25 u, melted the middle of the stack at 5000 K, held it at 3200 K for 4.5 ps, cooled it to 1400 K in 9 ps and then to 100 K, and relaxed it. r²SCAN at 500 eV (PAW, Γ point, dipole correction) then relaxed it for up to 12 steps, towards 0.12 eV/Å. Atoms tagged 0 stayed where the potentials put them, and those tagged 2 moved as one body. The undoped stacks' and crystalline oxides' values were calculated beforehand in the DFT code, with the same PAW files. A threshold shift is the vacuum step of a blank, which is the same stack with a layer of HfO₂, less this stack's.", "check_against_measurements": "This method missed its check: for six elements, differences between mean shifts were 0.32 V off, where 0.25 was allowed and predicting no change gives 0.44. That supports a large change's direction, and not its size. The other quantities are unchecked. No measured shift was compared for Po. No measured shift was compared for Ra.", "limits": "There is no silicon channel, gate metal or fixed charge, and the layer was put at the interface by hand. The potentials have no explicit long-range electrostatics. PET-MAD's energies favour large dipoles more than r²SCAN's do, so it probably exaggerates differences between layers. The slab's free faces can set its gap. The melt's height is fixed by an assumed volume for each oxide, which the added thickness mostly repeats.", "note": "This is one small glass. Its step scatters from glass to glass by 0.6 to 1.2 V, depending on the layer, so only the mean of many is a prediction. A state's shares are as the DFT code divides it among the atoms, and another division would give other shares.", "zero_of_the_shifts": "The blank only adds HfO₂ to HfO₂, which should shift nothing, yet its vacuum step lies 0.26 ± 0.05 V from that of the stack with no layer, for an unknown cause. So the zero of these shifts is unsure by about that much, and those from the blank were mostly more negative than the measured ones.", "threshold_shift_of_all_cells_V": {"mean": -1.266, "standard_error": 0.074, "cells": 126, "mean_from_the_stack_with_no_layer": -0.997}, "r2SCAN": {"vacuum_step_hafnia_less_silica_eV": -0.581, "slab_gap_eV": 3.462, "highest_filled_state_shares": {"Si": 0.0, "O": 0.95, "Hf": 0.04, "Po": 0.02, "Ra": 0.0}, "lowest_empty_state_shares": {"Si": 0.01, "O": 0.47, "Hf": 0.09, "Po": 0.43, "Ra": 0.0}, "threshold_shift_V": -0.04, "largest_force_left_eV_per_angstrom": 0.094, "dopants": {"Po": {"effective_coordination_number": 3.67, "oxygen_bond_angstrom": 2.092, "share_of_its_oxygens_on_Si": 0.27, "share_of_its_oxygens_on_Hf": 0.68}, "Ra": {"effective_coordination_number": 7.51, "oxygen_bond_angstrom": 2.883, "share_of_its_oxygens_on_Si": 0.19, "share_of_its_oxygens_on_Hf": 0.75}}, "Si_O_Si_bridges": 45, "oxygens_on_one_Si": 7, "O_O_bonds": 0}, "structure_from_the_learned_potentials": {"cell_angstrom": [10.5, 10.5, 30.0], "elements": "Si O O Si Si O O O O Si O O O Si O Si O Si O O O O Si O Si Si Si Si O O Si O O O Si Si Si Si O O O O Si O O O Si O O O O O O O O Si O O O O O O O O O Si O Si O Si O Si O O O Hf O O Hf O Hf Hf Hf O O Hf Hf O Hf O O O Hf O Hf O O O O O Hf Hf O O Hf O Hf O O O O O O Hf Hf O O Hf O O O O O Hf O Hf O O O Hf O Hf O O O Hf Hf O O Hf O O O O O O O O O O Po O Po O Po Po O Ra O O O O Po O Po Ra", "tags": "0111101011101010110111000111001100110100100001010011111111011110001000012122112121212112222112111121222122111121111221221211222222122112121121211111111111111111111111", "positions_angstrom": [[6.169, 8.598, 8.644], [10.303, 0.572, 11.878], [10.006, 3.159, 9.853], [0.218, 9.55, 11.435], [7.057, 0.898, 10.922], [3.147, 6.063, 6.884], [2.536, 4.918, 11.005], [7.966, 6.501, 6.141], [5.65, 8.176, 10.121], [9.81, 6.761, 11.994], [5.244, 9.66, 15.33], [3.481, 0.656, 8.304], [7.602, 3.99, 10.693], [1.668, 5.991, 7.575], [7.012, 9.918, 11.666], [1.436, 3.488, 6.275], [1.851, 9.585, 11.516], [2.396, 2.488, 13.785], [7.749, 8.847, 8.835], [4.397, 5.884, 13.995], [5.565, 1.024, 10.243], [3.309, 7.364, 11.226], [9.06, 3.06, 6.621], [9.16, 4.525, 7.266], [2.323, 1.757, 8.492], [9.187, 3.841, 11.07], [6.401, 3.638, 11.727], [2.131, 6.434, 10.624], [2.502, 4.258, 5.262], [5.231, 5.897, 5.484], [8.95, 7.996, 9.528], [9.847, 5.203, 11.439], [0.892, 1.212, 9.014], [1.892, 6.64, 9.054], [5.87, 8.701, 11.649], [10.002, 1.619, 13.064], [6.396, 6.218, 6.628], [3.041, 8.687, 12.162], [6.425, 4.864, 7.566], [9.197, 1.808, 7.654], [0.887, 6.978, 11.473], [5.918, 7.503, 7.484], [6.14, 3.351, 6.989], [2.119, 2.193, 6.94], [5.834, 2.175, 8.058], [2.957, 2.81, 9.548], [3.899, 4.96, 5.912], [4.485, 9.426, 12.145], [10.445, 3.09, 5.681], [4.702, 3.563, 6.24], [2.677, 8.215, 13.685], [0.845, 1.944, 13.956], [9.981, 8.609, 12.521], [9.384, 2.937, 12.417], [6.177, 7.442, 12.642], [3.308, 3.5, 10.968], [4.909, 3.711, 11.09], [8.441, 1.108, 10.021], [7.493, 2.953, 6.106], [6.463, 4.727, 12.928], [8.613, 7.276, 10.938], [10.151, 9.088, 9.944], [9.0, 1.173, 14.287], [9.209, 6.753, 8.472], [0.376, 6.528, 6.654], [5.028, 0.92, 8.723], [6.807, 2.06, 12.11], [9.854, 1.72, 9.137], [5.696, 10.062, 8.223], [9.309, 6.097, 7.024], [1.32, 4.409, 7.635], [5.991, 6.148, 13.634], [7.41, 10.173, 22.92], [9.482, 7.427, 16.373], [2.156, 2.438, 24.686], [5.66, 3.809, 23.21], [4.698, 7.059, 16.908], [0.349, 9.109, 19.564], [3.912, 6.393, 24.313], [5.728, 8.72, 21.078], [2.16, 3.808, 23.212], [4.069, 9.378, 20.008], [9.159, 9.06, 23.213], [3.951, 7.367, 19.624], [5.663, 5.248, 24.736], [7.086, 4.004, 19.798], [0.832, 7.522, 20.687], [7.408, 7.648, 22.729], [0.412, 6.394, 24.313], [0.407, 7.646, 22.728], [9.16, 7.689, 24.686], [7.668, 8.138, 18.577], [2.874, 7.043, 17.883], [5.662, 10.498, 24.736], [6.057, 0.949, 18.303], [8.774, 3.726, 20.864], [7.685, 1.714, 19.366], [0.94, 6.866, 18.574], [2.157, 7.688, 24.688], [2.318, 8.95, 21.121], [2.159, 9.058, 23.214], [7.412, 6.394, 24.312], [3.905, 7.646, 22.73], [5.404, 9.502, 18.211], [0.41, 1.145, 24.31], [0.41, 10.172, 22.922], [9.657, 8.088, 18.215], [6.437, 5.909, 20.144], [2.691, 3.634, 20.865], [2.244, 6.382, 16.012], [0.406, 2.396, 22.726], [2.843, 0.839, 19.813], [1.543, 1.113, 16.941], [10.215, 0.822, 16.086], [7.392, 7.64, 20.534], [9.16, 10.498, 24.736], [3.903, 2.396, 22.727], [1.272, 0.13, 18.773], [0.412, 4.924, 22.923], [2.161, 10.497, 24.737], [9.376, 6.958, 20.21], [5.657, 2.439, 24.682], [7.769, 9.271, 14.644], [4.133, 2.242, 20.562], [2.163, 5.246, 24.738], [3.91, 1.145, 24.311], [9.157, 2.439, 24.682], [3.91, 4.923, 22.923], [5.658, 7.689, 24.684], [9.16, 3.81, 23.21], [9.924, 10.062, 17.556], [7.411, 1.146, 24.309], [3.909, 10.172, 22.923], [5.306, 0.588, 20.214], [3.315, 5.144, 18.657], [5.659, 9.06, 23.212], [3.886, 5.54, 20.555], [7.406, 2.398, 22.726], [5.424, 3.838, 21.126], [9.511, 8.323, 14.589], [9.161, 5.248, 24.736], [8.743, 9.437, 20.999], [7.411, 4.925, 22.92], [2.059, 6.042, 21.044], [2.724, 2.623, 12.197], [0.302, 9.76, 14.993], [2.722, 9.17, 18.12], [5.361, 2.843, 18.883], [2.592, 3.871, 14.586], [0.019, 1.419, 19.71], [8.357, 4.224, 15.988], [3.402, 1.36, 14.4], [8.891, 1.074, 20.886], [6.861, 2.994, 15.495], [3.32, 10.457, 15.948], [6.869, 0.635, 14.731], [4.445, 1.283, 16.975], [4.57, 4.086, 16.492], [9.692, 2.791, 16.588], [7.376, 0.537, 16.69], [7.673, 4.474, 17.908], [9.668, 6.512, 13.612], [6.293, 8.23, 16.698], [6.765, 6.277, 15.042], [2.364, 6.122, 14.046], [0.555, 4.06, 19.324]]}, "structure_after_r2SCAN": {"cell_angstrom": [10.5, 10.5, 30.0], "elements": "Si O O Si Si O O O O Si O O O Si O Si O Si O O O O Si O Si Si Si Si O O Si O O O Si Si Si Si O O O O Si O O O Si O O O O O O O O Si O O O O O O O O O Si O Si O Si O Si O O O Hf O O Hf O Hf Hf Hf O O Hf Hf O Hf O O O Hf O Hf O O O O O Hf Hf O O Hf O Hf O O O O O O Hf Hf O O Hf O O O O O Hf O Hf O O O Hf O Hf O O O Hf Hf O O Hf O O O O O O O O O O Po O Po O Po Po O Ra O O O O Po O Po Ra", "tags": "0111101011101010110111000111001100110100100001010011111111011110001000012122112121212112222112111121222122111121111221221211222222122112121121211111111111111111111111", "positions_angstrom": [[6.169, 8.598, 8.644], [10.327, 0.58, 11.786], [10.027, 3.172, 9.804], [0.252, 9.554, 11.377], [7.065, 0.91, 10.9], [3.147, 6.063, 6.884], [2.593, 4.923, 11.004], [7.966, 6.501, 6.141], [5.658, 8.176, 10.114], [9.85, 6.77, 11.948], [5.303, 9.624, 15.231], [3.481, 0.656, 8.304], [7.63, 3.982, 10.623], [1.668, 5.991, 7.575], [7.026, 9.935, 11.649], [1.436, 3.488, 6.275], [1.883, 9.585, 11.458], [2.437, 2.457, 13.675], [7.749, 8.847, 8.835], [4.44, 5.846, 13.871], [5.564, 1.026, 10.241], [3.347, 7.373, 11.194], [9.06, 3.06, 6.621], [9.16, 4.525, 7.266], [2.323, 1.757, 8.492], [9.212, 3.859, 11.016], [6.443, 3.654, 11.68], [2.176, 6.429, 10.611], [2.502, 4.258, 5.262], [5.231, 5.897, 5.484], [8.957, 8.002, 9.511], [9.869, 5.228, 11.35], [0.892, 1.212, 9.014], [1.892, 6.64, 9.054], [5.886, 8.719, 11.634], [10.037, 1.618, 12.985], [6.396, 6.218, 6.628], [3.063, 8.692, 12.135], [6.425, 4.864, 7.566], [9.197, 1.808, 7.654], [0.94, 6.959, 11.471], [5.918, 7.503, 7.484], [6.14, 3.351, 6.989], [2.119, 2.193, 6.94], [5.834, 2.175, 8.058], [2.991, 2.854, 9.478], [3.899, 4.96, 5.912], [4.503, 9.445, 12.119], [10.445, 3.09, 5.681], [4.702, 3.563, 6.24], [2.703, 8.208, 13.643], [0.895, 1.892, 13.86], [10.028, 8.607, 12.463], [9.435, 2.957, 12.359], [6.208, 7.462, 12.608], [3.35, 3.498, 10.915], [4.948, 3.718, 11.054], [8.447, 1.112, 10.005], [7.493, 2.953, 6.106], [6.547, 4.754, 12.861], [8.63, 7.296, 10.926], [10.177, 9.081, 9.894], [9.031, 1.166, 14.188], [9.209, 6.753, 8.472], [0.376, 6.528, 6.654], [5.028, 0.92, 8.723], [6.837, 2.08, 12.078], [9.854, 1.72, 9.137], [5.696, 10.062, 8.223], [9.309, 6.097, 7.024], [1.32, 4.409, 7.635], [6.03, 6.154, 13.578], [7.506, 10.144, 22.762], [9.522, 7.385, 16.289], [2.252, 2.409, 24.528], [5.756, 3.78, 23.053], [4.735, 7.05, 16.742], [0.435, 9.103, 19.429], [4.008, 6.364, 24.156], [5.821, 8.706, 20.926], [2.256, 3.779, 23.055], [4.177, 9.357, 19.888], [9.255, 9.03, 23.055], [4.025, 7.353, 19.473], [5.759, 5.219, 24.579], [7.169, 3.971, 19.653], [0.923, 7.507, 20.546], [7.505, 7.618, 22.571], [0.508, 6.366, 24.156], [0.503, 7.618, 22.571], [9.256, 7.66, 24.528], [7.708, 8.113, 18.434], [2.934, 7.02, 17.752], [5.758, 10.469, 24.578], [6.128, 0.943, 18.194], [8.857, 3.676, 20.714], [7.775, 1.688, 19.223], [1.004, 6.873, 18.435], [2.253, 7.659, 24.53], [2.41, 8.928, 20.962], [2.255, 9.03, 23.057], [7.508, 6.365, 24.155], [4.001, 7.618, 22.572], [5.461, 9.491, 18.086], [0.506, 1.116, 24.153], [0.506, 10.143, 22.765], [9.71, 8.089, 18.12], [6.539, 5.888, 20.002], [2.778, 3.614, 20.716], [2.283, 6.322, 15.894], [0.502, 2.367, 22.569], [2.958, 0.795, 19.658], [1.614, 1.068, 16.801], [10.26, 0.815, 15.991], [7.473, 7.62, 20.396], [9.256, 10.468, 24.579], [4.0, 2.367, 22.569], [1.361, 0.119, 18.658], [0.508, 4.894, 22.766], [2.257, 10.468, 24.579], [9.451, 6.952, 20.065], [5.753, 2.41, 24.524], [7.828, 9.255, 14.56], [4.211, 2.234, 20.426], [2.259, 5.217, 24.58], [4.006, 1.116, 24.154], [9.253, 2.41, 24.524], [4.006, 4.894, 22.765], [5.754, 7.66, 24.527], [9.256, 3.781, 23.053], [9.952, 10.057, 17.446], [7.507, 1.117, 24.152], [4.005, 10.143, 22.765], [5.408, 0.59, 20.104], [3.364, 5.135, 18.508], [5.756, 9.031, 23.054], [3.946, 5.514, 20.41], [7.502, 2.37, 22.568], [5.52, 3.812, 20.971], [9.559, 8.303, 14.533], [9.257, 5.219, 24.579], [8.845, 9.446, 20.833], [7.507, 4.896, 22.763], [2.13, 6.019, 20.895], [2.751, 2.562, 12.08], [0.341, 9.74, 14.905], [2.786, 9.165, 17.904], [5.449, 2.834, 18.732], [2.566, 3.881, 14.405], [0.119, 1.435, 19.556], [8.434, 4.186, 15.875], [3.462, 1.376, 14.311], [9.002, 1.094, 20.731], [6.957, 2.963, 15.369], [3.38, 10.449, 15.856], [6.917, 0.6, 14.667], [4.544, 1.26, 16.823], [4.625, 4.08, 16.321], [9.782, 2.802, 16.462], [7.456, 0.526, 16.588], [7.792, 4.464, 17.771], [9.719, 6.489, 13.556], [6.329, 8.205, 16.579], [6.796, 6.3, 14.982], [2.423, 6.092, 13.958], [0.603, 4.125, 19.16]]}, "run_times": ["melt and quench of 2 cells with the learned potential PET-MAD, 64 runs (166 atoms): 2,063 to 6,003 s each on 4 vCPUs (AMD EPYC, Intel Xeon).", "r²SCAN relaxation, 128 runs (166 atoms): 557 to 3,109 s each on 16 vCPUs (AMD EPYC, Intel Xeon).", "HSE06 single point, 4 runs (166 atoms): 847 to 1,569 s each on 16 vCPUs (AMD EPYC, Intel Xeon)."]}